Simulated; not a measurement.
{"formula": "BaAuSn2", "space_group": "Cmcm", "property": "Bader charges", "method": {"name": "r²SCAN, with Bader's analysis of the density", "program": "our DFT code", "known_error": "In our tests on over 100 crystals, our DFT code's and VASP's mean charges of an element differed by 0.01 e in the median, and by about 0.3 e at most, in perchlorates, where our DFT code's match a calculation with all the electrons."}, "notes": ["A Bader charge is not an oxidation state: in a salt it's usually smaller, and in an alloy it also counts how the atoms share the space.", "Our own script averages the atoms' charges, and gives any maximum of the density on a bond between two like atoms of a non-metal or metalloid to those atoms.", "Electrons between the atoms, as in an electride, count as an atom's unless the density has a maximum there.", "The values leave out spin–orbit coupling."], "structure": {"cell": {"a": 4.514, "b": 13.249, "c": 7.777}, "sites": [["Ba", "4c", 0, 0.0621, 0.25], ["Au", "4c", 0, 0.7881, 0.25], ["Sn", "8f", 0, 0.3427, 0.0511]], "relaxed_in": "r²SCAN", "starting_structure": "a calculated one from the Alexandria database"}, "values": {"mean_charges_e": {"Ba": 1.23, "Au": -1.12, "Sn": -0.05}, "mean_basin_volumes_Å3": {"Ba": 29.2, "Au": 27.5, "Sn": 29.8}}, "ground_state": {"method": "r²SCAN", "program": "our DFT code", "energy_above_hull_meV_per_atom": 85, "magnetic_order": "none"}, "notes_on_the_results": {"notes": ["The remaining notes are on the crystal's structure and ground state.", "The crystal lies 85 meV per atom above another structure of this formula, one built by analogy with a form of BaCuSn₂, in space group Cmcm too but with its atoms arranged differently."]}, "run_times": {"this_property": ["Our DFT code, r²SCAN single point with Bader charges (8 atoms, 384 k-points): 45 s on 4 vCPUs (Intel Xeon)."]}}